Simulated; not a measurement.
{"series": "Guests put into the same voids of amorphous MoN, in which only the guest changes", "guest": "Cu", "host": "amorphous MoN", "what": "One extra Cu atom, put in turn into each cell's roomiest void and the roomiest that lies 4.5 Å or more from that, and the lowest way that was found out of the place in which it comes to rest. That can be the site of a host atom, which it has pushed away. These are single hops, often uphill or with neighbours moving too, and not a path across the film.", "method": "Plane-wave PAW DFT in our DFT code, in neutral cells at the host's own lattice, with a Gaussian smearing of 0.1 eV and no vibrational terms. r²SCAN relaxed the atoms to about 0.025 eV/Å, and ran climbing-image elastic bands to 0.06, at the one k-point (¼, ¼, ¼) and without the program's default test that a top has only one unstable direction. Its energies are single points with a search for lower electronic states, on a shifted 2×2×2 mesh, with a smooth cutoff centred on 510 eV, and are extrapolated to no smearing. PBEsol and RPBE have the same structures, scaled to the host's volume in that functional, with no relaxation or search of their own, so a very low barrier can come out negative. They start from r²SCAN's state, or for a foreign guest from V to Ni afresh, with a moment on it.", "search": "The learned potential PET-MAD-S 1.6 let the guest fall, up to six times, to any lower state that it found within 2 Å or behind a barrier under 0.3 eV. It then pulled it in up to 16 directions until it rested in a well 2 Å or more away, and relaxed up to six of those paths. r²SCAN ran up to four of the lowest. From r²SCAN's start, the learned potential PET-MAD then made bands to up to 32 points around the guest, and r²SCAN ran up to three of the lowest. Where r²SCAN met a lower start, both searches proposed again from there, for up to six rounds in all. r²SCAN's lowest band from the last start that moves the guest 1.8 Å or more is given, with any that ends in a well preferred. In 1 of the voids a like guest's result pointed to a much lower path or site, so its path, or its whole structure with this guest in its place, was tried too, with more rounds from any lower start. In 3 of the voids a lower site or path from a second search for this guest was tried too, with more rounds from any lower start. Most other guests had no second search.", "definitions": "The solution energy is the cell's with the guest, less the host's and that of an atom of the guest's element. Where the host relaxed to a lower state once the guest was taken out, that state is the reference (host_settled_by_eV). The barrier is the path's top over its start, and the top over the element is the sum of those two. Any settling of the glass along the path counts in its top and end. Where the guest's resting place includes the chief moves of a still lower state, which the same cell reached once a guest was taken out in another run, that one is the reference (host_settled_in_another_run_by_eV). An element's reference is its crystal, relaxed in each functional: face-centred cubic Cu. A rate is (kT/h) exp(−barrier/kT), with that prefactor assumed, for a guest that is already at the start. It ignores the hop back, and so is no rate of diffusion. Neighbours lie within 0.45 Å of the sum of the two covalent radii. Charges and volumes are Bader's, and are null where the program warned of unstable basins at or beside the guest, and for Be, whose charges proved erratic. Moments are Hirshfeld's, and in a host that is otherwise no magnet a small one on the cell alone may be an artefact. atoms_near lists those within 3.6 Å of the guest, by their x, y and z from it in Å. band is at the one k-point, and gives each image's distance of the guest from its start in Å, and its energy in eV. Of the other bands, an unfinished one was usually stopped as too high, so its top is no saddle, and one to no well ends under 0.05 eV below its top. band's_warnings are the program's own codes. estimated_change_at_a_relaxed_volume_eV comes from the pressures and the bulk modulus, and isn't included in any value.", "lab_check": "This missed its check. It rests on three loose measurements of Cu's activation energy, with a mark of 25% on average. The last probably includes the energy of solution, and our mean top over the element is 58% under it. We found no value that we could use for amorphous Ta–N, Ta–Si–N, Ti–Si–N, W–N or a carbide. In 32 scored cases in metallic glasses the same barrier was on average 53% off, and too low in all. So these single hops' barriers and rates shouldn't be taken for those of long-range diffusion. No solution energy was checked.", "known_errors": "Sites differ, so in nitrides and carbides a case's mean solution energy has a standard error of about 0.24 eV (34% of its typical size), and its mean barrier one of 0.23 eV (18%). In other hosts those are 0.16 eV (26%) and 0.18 eV (16%). A missed path leaves a barrier too high, and a missed site leaves a solution energy too high and usually its barrier too low. A settling of the glass that no run exposed counts as binding, and leaves a solution energy too low. The later rounds of the search lowered the first round's top by over 0.1 eV in 161 of 791 voids. In 5% of hops the motion across the top is chiefly the host's, so the barrier of the guest's own step may differ. In 15 cases, a search twice as hard from another seed moved 90 solution energies by a mean of 0.24 eV (31% of their mean size): 22 down and 14 up by over 0.1 eV, and at worst by 2.0. It moved 88 barriers by a mean of 0.29 eV (22% of their mean size): 22 down and 24 up by over 0.1 eV, and at worst by 2.5. It moved those 15 cases' mean barriers by a mean of 0.16 eV (12% of their mean size). Going from the one k-point to the mesh moved 1309 barriers of voids and vacancies by a mean of 0.05 eV (5% of their mean size), and a 3×3×3 mesh then moved 16 voids' barriers by a mean of 0.02 eV (1% of their mean size). VASP's r²SCAN, on the same structures, differed from 23 barriers by a mean of 0.005 eV (0.5% of their mean size). The test of a top's order left 13 voids' barriers unchanged, 12 of them in metallic glasses. Three more, in trial cells of nitrides, gave no comparison, as the repeat found a lower start. No larger cell was tried.", "the_host": {"cells": "3 periodic cells with no surface, chosen from four or five for a low energy and no strong Bragg peak, though so small a cell can be partly ordered or demixed. Learned potentials quenched them from the melt (NEP89, under 1 GPa, at about 400 K/ps; PET-MAD-S 1.6 at about 200 K/ps), with springs to keep hot anions from pairing. The learned PET-MAD-S 1.6 annealed each briefly and kept whichever of 430 or more local disturbances, swaps of unlike atoms among them, lowered it, and r²SCAN relaxed it to about zero stress. Such a glass can still settle further, and a deposited film can be more porous, less pure or crystalline.", "atoms_in_a_cell": {"Mo": 56, "N": 56}, "in_r²SCAN_without_spin": {"density_g_cm3": 7.95, "one_cell's_rough_bulk_modulus_GPa": 240, "states_at_the_Fermi_level_per_eV_and_atom": 0.39, "mean_Bader_charges_e": {"Mo": 1.4, "N": -1.4}}}, "over_the_voids": {"solution_energy_eV": {"count": 6, "r²SCAN's_range": [0.44], "r²SCAN's_standard_error": 0.1, "methods'_agreement_beyond_0.05_eV": {"on_each_member's_sign": {"agree": 6, "disagree": 0}, "on_each_pair's_order": {"agree": 11, "disagree": 0, "too_close_to_tell": 4}}}, "barrier_eV": {"count": 6, "r²SCAN's_range": [0.34], "r²SCAN's_standard_error": 0.13, "methods'_agreement_beyond_0.05_eV": {"on_each_member's_sign": {"agree": 6, "disagree": 0}, "on_each_pair's_order": {"agree": 7, "disagree": 2, "too_close_to_tell": 6}}}, "top_over_the_element_eV": {"count": 6, "r²SCAN's_range": [0.92], "r²SCAN's_standard_error": 0.19, "methods'_agreement_beyond_0.05_eV": {"on_each_member's_sign": {"agree": 6, "disagree": 0}, "on_each_pair's_order": {"agree": 12, "disagree": 1, "too_close_to_tell": 2}}}}, "voids": [{"cell": 1, "solution_energy_eV": {"PBEsol": 0.88, "RPBE": 1.33}, "barrier_eV": {"PBEsol": 1.5}, "top_over_the_element_eV": {"PBEsol": 2.38, "RPBE": 2.29}, "end_over_start_eV": {"PBEsol": 1.26, "RPBE": 0.78}, "log10_of_the_hop's_rate_per_s": {"100 °C": {"r²SCAN": -3.7, "PBEsol": -7.4, "RPBE": -0.1, "spread": 7.3}, "400 °C": {"r²SCAN": 4.0, "PBEsol": 1.9, "RPBE": 6.0, "spread": 4.1}}, "in_r²SCAN": {"start's_distance_from_the_void_Å": 0.6, "at_the_start": {"neighbours": {"Mo": {"count": 6, "shortest_Å": 2.5, "mean_Å": 2.86}, "N": {"count": 3, "shortest_Å": 1.94, "mean_Å": 1.98}}, "charge_e": 0.67, "volume_Å³": 10.3, "moment_μB": 0.0}, "host_atoms_displaced_over_1_Å_at_the_start": {}, "rise_in_the_cell's_pressure_on_insertion_GPa": 0.38, "estimated_change_at_a_relaxed_volume_eV": {"solution_energy": 0.0, "barrier": -0.13}, "at_the_top": {"neighbours": {"Mo": {"count": 7, "shortest_Å": 2.54, "mean_Å": 2.86}, "N": {"count": 2, "shortest_Å": 1.81, "mean_Å": 1.84}}, "charge_e": 0.46, "volume_Å³": 11.9, "moment_μB": 0.0, "cell's_moment_μB": 0.6}, "moving_most_across_the_top": "the guest", "at_the_end": {"neighbours": {"Mo": {"count": 6, "shortest_Å": 2.61, "mean_Å": 2.74}, "N": {"count": 2, "shortest_Å": 1.77, "mean_Å": 1.8}}, "charge_e": 0.51, "volume_Å³": 11.4, "moment_μB": 0.0}, "jump_Å": 2.88, "neighbours_left_behind": 7, "other_atoms_that_moved_over_1_Å": [], "band": [[0.0, 0.0], [0.2, 0.3], [0.4, 0.56], [1.0, 0.77], [1.6, 1.04], [2.1], [2.7, 1.01], [2.9, 0.98]], "other_bands'_tops_eV": ["1.44", "1.88", "2.16 (unfinished)", "2.20 (unfinished)", "3.16 (unfinished)"], "moved_with_spin": false, "rise_in_the_cell's_pressure_from_start_to_top_GPa": 2.34}}, {"cell": 1, "solution_energy_eV": {"r²SCAN": 0.58, "PBEsol": 0.42, "RPBE": 0.8}, "barrier_eV": {"r²SCAN": 0.34, "PBEsol": 0.28, "RPBE": 0.25}, "top_over_the_element_eV": {"r²SCAN": 0.92, "PBEsol": 0.7, "RPBE": 1.05}, "end_over_start_eV": {"r²SCAN": -0.15, "PBEsol": -0.15, "RPBE": -0.19}, "log10_of_the_hop's_rate_per_s": {"100 °C": {"r²SCAN": 8.3, "PBEsol": 9.0, "RPBE": 9.6, "spread": 1.3}, "400 °C": {"r²SCAN": 10.6, "PBEsol": 11.0, "RPBE": 11.3, "spread": 0.7}}, "in_r²SCAN": {"start's_distance_from_the_void_Å": 1.7, "at_the_start": {"neighbours": {"Mo": {"count": 6, "shortest_Å": 2.65, "mean_Å": 2.8}, "N": {"count": 3, "shortest_Å": 1.92, "mean_Å": 2.05}}, "charge_e": 0.53, "volume_Å³": 11.6, "moment_μB": 0.0}, "host_atoms_displaced_over_1_Å_at_the_start": {}, "rise_in_the_cell's_pressure_on_insertion_GPa": 0.83, "estimated_change_at_a_relaxed_volume_eV": {"solution_energy": -0.01, "barrier": 0.0}, "at_the_top": {"neighbours": {"Mo": {"count": 6, "shortest_Å": 2.46, "mean_Å": 2.75}, "N": {"count": 2, "shortest_Å": 1.88, "mean_Å": 2.16}}, "charge_e": 0.31, "volume_Å³": 12.5, "moment_μB": 0.0}, "moving_most_across_the_top": "the guest", "at_the_end": {"neighbours": {"Mo": {"count": 6, "shortest_Å": 2.66, "mean_Å": 2.8}, "N": {"count": 2, "shortest_Å": 1.84, "mean_Å": 1.85}}, "charge_e": 0.35, "volume_Å³": 13.6, "moment_μB": 0.0}, "jump_Å": 2.75, "neighbours_left_behind": 6, "other_atoms_that_moved_over_1_Å": [], "band": [[0.0, 0.0], [0.5, 0.14], [1.1, 0.31], [1.5, 0.25], [1.9, 0.19], [2.4, -0.06], [2.8, -0.16]], "other_bands'_tops_eV": ["0.31", "0.31", "0.52", "0.52"], "moved_with_spin": false, "rise_in_the_cell's_pressure_from_start_to_top_GPa": -0.01}}, {"cell": 2, "solution_energy_eV": {"PBEsol": 0.27, "RPBE": 0.69}, "barrier_eV": {"PBEsol": 0.89, "RPBE": 0.89}, "top_over_the_element_eV": {"PBEsol": 1.16, "RPBE": 1.59}, "end_over_start_eV": {"PBEsol": 0.45, "RPBE": 0.5}, "log10_of_the_hop's_rate_per_s": {"100 °C": {"r²SCAN": -1.7, "PBEsol": 0.8, "RPBE": 0.8, "spread": 2.5}, "400 °C": {"r²SCAN": 5.1, "PBEsol": 6.5, "RPBE": 6.5, "spread": 1.4}}, "host_settled_by_eV": {"r²SCAN": 0.26}, "in_r²SCAN": {"start's_distance_from_the_void_Å": 0.7, "at_the_start": {"neighbours": {"Mo": {"count": 7, "shortest_Å": 2.58, "mean_Å": 2.79}, "N": {"count": 2, "shortest_Å": 2.1, "mean_Å": 2.11}}, "charge_e": 0.2, "volume_Å³": 12.3, "moment_μB": 0.0}, "host_atoms_displaced_over_1_Å_at_the_start": {"N": 1}, "rise_in_the_cell's_pressure_on_insertion_GPa": 0.39, "estimated_change_at_a_relaxed_volume_eV": {"solution_energy": -0.01, "barrier": -0.03}, "at_the_top": {"neighbours": {"Mo": {"count": 5, "shortest_Å": 2.41, "mean_Å": 2.6}, "N": {"count": 2, "shortest_Å": 2.12, "mean_Å": 2.28}}, "charge_e": -0.07, "volume_Å³": 14.1, "moment_μB": 0.0}, "moving_most_across_the_top": "the guest", "at_the_end": {"neighbours": {"Mo": {"count": 7, "shortest_Å": 2.46, "mean_Å": 2.66}, "N": {"count": 1, "shortest_Å": 1.92, "mean_Å": 1.92}}, "charge_e": -0.22, "volume_Å³": 13.8, "moment_μB": 0.0}, "jump_Å": 2.26, "neighbours_left_behind": 5, "other_atoms_that_moved_over_1_Å": ["N 1.8"], "band": [[0.0, 0.0], [0.0, 0.39], [0.1, 0.63], [0.2, 0.45], [0.2, 0.37], [0.7, 0.75], [1.3, 1.07], [1.9, 0.75], [2.3, 0.55]], "other_bands'_tops_eV": ["1.10 (to no well)", "1.10 (to no well)", "1.49 (to no well)"], "proposed_paths_that_gave_no_band": 2, "moved_with_spin": false, "rise_in_the_cell's_pressure_from_start_to_top_GPa": 0.77}}, {"cell": 2, "solution_energy_eV": {"PBEsol": 0.35, "RPBE": 0.84}, "barrier_eV": {"r²SCAN": 1.12, "PBEsol": 1.17, "RPBE": 0.9}, "top_over_the_element_eV": {"r²SCAN": 1.65, "PBEsol": 1.52, "RPBE": 1.74}, "end_over_start_eV": {"r²SCAN": 0.16, "PBEsol": 0.33, "RPBE": 0.04}, "log10_of_the_hop's_rate_per_s": {"100 °C": {"r²SCAN": -2.2, "PBEsol": -2.9, "RPBE": 0.7, "spread": 3.6}, "400 °C": {"r²SCAN": 4.8, "PBEsol": 4.4, "RPBE": 6.4, "spread": 2.0}}, "host_settled_in_another_run_by_eV": {"r²SCAN": 0.24}, "in_r²SCAN": {"start's_distance_from_the_void_Å": 1.1, "at_the_start": {"neighbours": {"Mo": {"count": 6, "shortest_Å": 2.5, "mean_Å": 2.71}, "N": {"count": 2, "shortest_Å": 2.04, "mean_Å": 2.05}}, "charge_e": 0.01, "volume_Å³": 13.7, "moment_μB": 0.0, "cell's_moment_μB": 0.5}, "host_atoms_displaced_over_1_Å_at_the_start": {"Mo": 1, "N": 1}, "rise_in_the_cell's_pressure_on_insertion_GPa": 1.26, "estimated_change_at_a_relaxed_volume_eV": {"solution_energy": -0.01, "barrier": -0.04}, "at_the_top": {"neighbours": {"Mo": {"count": 7, "shortest_Å": 2.38, "mean_Å": 2.78}, "N": {"count": 4, "shortest_Å": 1.84, "mean_Å": 2.09}}, "charge_e": 0.45, "volume_Å³": 10.7, "moment_μB": 0.0, "cell's_moment_μB": 0.7}, "moving_most_across_the_top": "the guest", "at_the_end": {"neighbours": {"Mo": {"count": 7, "shortest_Å": 2.63, "mean_Å": 2.8}, "N": {"count": 4, "shortest_Å": 2.05, "mean_Å": 2.13}}, "charge_e": 0.56, "volume_Å³": 9.8, "moment_μB": 0.0}, "jump_Å": 5.39, "neighbours_left_behind": 8, "other_atoms_that_moved_over_1_Å": ["N 1.1", "Mo 1.1"], "band": [[0.0, 0.0], [0.2, 0.53], [0.1, 0.51], [0.1, 0.32], [0.9, 0.46], [2.0, 1.05], [3.0, 0.83], [4.0, 0.42], [5.0, -0.27], [5.3, 0.21], [5.4, 0.07]], "band's_warnings": ["neb_end_point"], "other_bands'_tops_eV": ["1.68 (to no well)", "1.39 (unfinished)", "1.74 (unfinished)", "2.56 (unfinished)", "3.34 (unfinished)", "1.68 (unfinished)"], "moved_with_spin": false, "rise_in_the_cell's_pressure_from_start_to_top_GPa": 0.99}}, {"cell": 3, "doubts": ["Some of these results are doubtful; see the notes after them."], "solution_energy_eV": {"r²SCAN": 0.44, "PBEsol": 0.28, "RPBE": 0.71}, "barrier_eV": {"r²SCAN": 1.1, "PBEsol": 1.07, "RPBE": 1.02}, "top_over_the_element_eV": {"r²SCAN": 1.55, "PBEsol": 1.34, "RPBE": 1.73}, "end_over_start_eV": {"r²SCAN": 0.84, "PBEsol": 0.8, "RPBE": 0.79}, "log10_of_the_hop's_rate_per_s": {"100 °C": {"r²SCAN": -2.0, "PBEsol": -1.5, "RPBE": -0.9, "spread": 1.1}, "400 °C": {"r²SCAN": 4.9, "PBEsol": 5.2, "RPBE": 5.5, "spread": 0.6}}, "host_settled_by_eV": {"r²SCAN": 0.55}, "in_r²SCAN": {"start's_distance_from_the_void_Å": 2.2, "at_the_start": {"neighbours": {"Mo": {"count": 7, "shortest_Å": 2.78, "mean_Å": 2.97}, "N": {"count": 3, "shortest_Å": 1.9, "mean_Å": 1.93}}, "charge_e": 0.71, "volume_Å³": 10.7, "moment_μB": 0.0}, "host_atoms_displaced_over_1_Å_at_the_start": {"Mo": 2, "N": 3}, "rise_in_the_cell's_pressure_on_insertion_GPa": 0.93, "estimated_change_at_a_relaxed_volume_eV": {"solution_energy": -0.04, "barrier": -0.02}, "at_the_top": {"neighbours": {"Mo": {"count": 6, "shortest_Å": 2.54, "mean_Å": 2.77}, "N": {"count": 3, "shortest_Å": 1.94, "mean_Å": 2.08}}, "charge_e": 0.42, "volume_Å³": 11.2, "moment_μB": 0.0}, "moving_most_across_the_top": "the guest", "at_the_end": {"neighbours": {"Mo": {"count": 6, "shortest_Å": 2.6, "mean_Å": 2.78}, "N": {"count": 3, "shortest_Å": 2.01, "mean_Å": 2.03}}, "charge_e": 0.41, "volume_Å³": 11.2, "moment_μB": 0.0}, "jump_Å": 2.87, "neighbours_left_behind": 7, "other_atoms_that_moved_over_1_Å": ["Mo 1.4"], "band": [[0.0, 0.0], [0.1, 0.11], [0.7, 0.22], [1.1, 0.19], [1.2, 0.39], [1.2, 0.49], [1.6, 0.79], [1.9, 1.13], [2.3], [2.7, 0.96], [2.9, 0.83]], "other_bands'_tops_eV": ["1.61 (unfinished)", "1.64 (unfinished)", "2.91 (unfinished)", "3.09 (unfinished)"], "moved_with_spin": false, "rise_in_the_cell's_pressure_from_start_to_top_GPa": 0.37}, "notes_on_the_results": {"doubts": ["The host settled by 0.6 eV around this guest, so its cell is no longer quite the one that other guests met."]}}, {"cell": 3, "solution_energy_eV": {"r²SCAN": 0.91, "PBEsol": 0.91}, "barrier_eV": {"r²SCAN": 1.1, "PBEsol": 0.87, "RPBE": 0.94}, "top_over_the_element_eV": {"r²SCAN": 2.01, "PBEsol": 1.78, "RPBE": 1.98}, "end_over_start_eV": {"r²SCAN": 1.05, "PBEsol": 0.89, "RPBE": 0.89}, "log10_of_the_hop's_rate_per_s": {"100 °C": {"r²SCAN": -1.9, "PBEsol": 1.2, "RPBE": 0.2, "spread": 3.1}, "400 °C": {"r²SCAN": 4.9, "PBEsol": 6.7, "RPBE": 6.1, "spread": 1.8}}, "host_settled_in_another_run_by_eV": {"r²SCAN": 0.25}, "in_r²SCAN": {"start's_distance_from_the_void_Å": 0.3, "at_the_start": {"neighbours": {"Mo": {"count": 7, "shortest_Å": 2.72, "mean_Å": 2.89}, "N": {"count": 3, "shortest_Å": 1.89, "mean_Å": 2.02}}, "charge_e": 0.64, "volume_Å³": 10.3, "moment_μB": 0.0}, "host_atoms_displaced_over_1_Å_at_the_start": {"N": 4}, "rise_in_the_cell's_pressure_on_insertion_GPa": 1.09, "estimated_change_at_a_relaxed_volume_eV": {"solution_energy": -0.05, "barrier": -0.03}, "at_the_top": {"neighbours": {"Mo": {"count": 6, "shortest_Å": 2.48, "mean_Å": 2.82}, "N": {"count": 4, "shortest_Å": 1.9, "mean_Å": 2.08}}, "charge_e": 0.7, "volume_Å³": 9.9, "moment_μB": 0.0}, "moving_most_across_the_top": "the guest", "at_the_end": {"neighbours": {"Mo": {"count": 6, "shortest_Å": 2.5, "mean_Å": 2.69}, "N": {"count": 5, "shortest_Å": 1.93, "mean_Å": 2.14}}, "charge_e": 0.61, "volume_Å³": 8.9, "moment_μB": 0.0}, "jump_Å": 3.02, "neighbours_left_behind": 6, "other_atoms_that_moved_over_1_Å": [], "band": [[0.0, 0.0], [0.7, 0.16], [1.0, 0.88], [1.6, 1.04], [2.4, 1.13], [3.0, 1.06], [3.0, 1.02]], "other_bands'_tops_eV": ["1.16", "1.16", "1.45 (unfinished)", "1.68 (unfinished)", "1.79 (unfinished)", "1.79 (unfinished)"], "moved_with_spin": false, "rise_in_the_cell's_pressure_from_start_to_top_GPa": 0.4}}], "run_times": ["a search for paths on the learned potential PET-MAD-S 1.6 (113 atoms): 2,887 s on 16 vCPUs (AMD EPYC).", "r²SCAN relaxations and elastic bands in our DFT code, for a guest in a void, 17 runs (113 atoms): 31 to 248 s each on one H200.", "searches for saddles and their ends with the learned potential PET-MAD, and not DFT, 11 runs (113 atoms): 915 to 6,866 s each on 16 vCPUs (AMD EPYC, Intel Xeon).", "r²SCAN relaxations and elastic bands in our DFT code, for a guest in a void, 10 runs (113 atoms): 38 to 175 s each on one H100.", "searches for lower electronic states, and single points in r²SCAN, PBEsol and RPBE, in our DFT code, 7 runs (112 to 113 atoms): 31 to 151 s each on one H100.", "searches for lower electronic states, and single points in r²SCAN, PBEsol and RPBE, in our DFT code, 5 runs (112 to 113 atoms): 28 to 86 s each on one H200.", "a search for paths on the learned potential PET-MAD-S 1.6, 6 runs (113 atoms): 870 to 2,579 s each on 4 vCPUs (AMD EPYC, Intel Xeon).", "r²SCAN relaxation of an element's crystal in our DFT code (1 atoms): 9 s on 8 vCPUs (AMD EPYC).", "PBEsol relaxation of an element's crystal in our DFT code (1 atoms): 7 s on 8 vCPUs (AMD EPYC).", "RPBE relaxation of an element's crystal in our DFT code (1 atoms): 8 s on 8 vCPUs (AMD EPYC)."]}